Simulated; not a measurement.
{"formula": "Sr5As3", "space_group": "P6_3/mcm", "property": "relaxed structure and formation energy", "method": {"name": "r²SCAN+rVV10", "program": "our DFT code", "known_error": "On compounds with a large volume per atom in our tests, it missed measured formation enthalpies by 0.06 eV per atom and volumes by 1.7% on average. Its competing phases and elements may have used any of our builds. Put on one zero, their energies agreed within 0.13 meV per atom in nine of ten, but about one magnetic run in fifty ended in another state."}, "notes": ["A learned potential took the relaxation's first steps, and DFT finished it. No distortion of lower symmetry was looked for, except any that an order of spins or orbitals brings, so the crystal may be unstable against one.", "A label such as Sr1 counts that element's sites, in the structure's order.", "The formation energy is relative to fcc Sr (ferromagnetic in r²SCAN+rVV10, unlike the real metal; the moments lower that metal by about 8 meV per Sr atom) and grey As.", "Its gap is called direct or indirect in the zone of the magnetic cell, which is twice as large as the crystal's primitive cell and folds its bands.", "r²SCAN+rVV10 can choose the wrong magnetic order, or give one to a crystal that really has none."], "values": {"formation_energy_eV_per_atom": -1.296, "energy_above_hull_meV_per_atom": 0, "cohesive_energy_eV_per_atom": 3.66, "band_gap_eV": 0.58, "gap_is_direct": false, "least_direct_gap_eV": 0.8, "density_g_per_cm3": 4.39, "volume_Å3_per_atom": 31.32, "magnetic_order": "antiferromagnetic", "kind_of_order_is_decided_in_this_method": false, "net_moment_μB_per_formula_unit": 0.0, "dimensions_of_bonding": 3, "is_polar": false, "nearest_neighbours_Å": {"Sr–As": 3.08}, "neighbours": {"Sr1": "6 As at 3.30 Å [SrAs₆ octahedron, angles 77 to 99°]", "Sr2": "5 As (2 at 3.08, 1 at 3.18 and 2 at 3.79 Å)", "As": "9 Sr (7 at 3.08 to 3.30 and 2 at 3.79 Å)"}, "shortest_distances_of_other_pairs_Å": {"Sr–Sr": 3.59}, "lowest_mixture_of_other_formulas": [{"formula": "Sr3As2", "space_group": "Pnma", "share_of_atoms": 0.938, "formation_energy_eV_per_atom": -1.357, "structure_is_by_analogy": true}, {"formula": "Sr", "share_of_atoms": 0.062}], "energy_above_that_mixture_meV_per_atom": -24}, "structure": {"cell": {"a": 8.974, "c": 7.185}, "sites": [["Sr", "4d", "1/3", "2/3", 0], ["Sr", "6g", 0.2552, 0, 0.25], ["As", "6g", 0.6092, 0, 0.25]], "relaxed_in": "r²SCAN+rVV10", "before_relaxation": {"source": "a calculated one from the Materials Project", "space_group": "P6_3/mcm", "cell": {"a": 9.01, "c": 7.27}, "sites": [["Sr", "4d", "1/3", "2/3", 0], ["Sr", "6g", 0.2554, 0, 0.25], ["As", "6g", 0.6092, 0, 0.25]]}}, "notes_on_the_results": {"notes": ["The hull is built from a list of measured and predicted phases of these elements, in the same method. Most of those were relaxed by a learned potential and then loosely by DFT, which in a few left the potential's cell as it was. Unlike the crystal, the competing phases and elements weren't searched for opposed orders of spins that no one atom holds, which could lower some of them.", "Another order may be lowest once the structure distorts, so the kind of order isn't decided.", "An estimate puts this formula's other structure higher. It rests on a stored DFT result in ABINIT's r²SCAN, shifted by a fit to the scale of our DFT code's r²SCAN+rVV10. Only the shift depends on a structure that a learned potential relaxed. The nearest is in space group Pnma, and is estimated to lie about 15 meV per atom higher.", "The relaxed crystal is itself among the listed phases, one from the Materials Project, and the Materials Project or the COD lists a sample in its space group.", "Each spin is spread over several atoms or lies between them. The spin density's absolute value adds up to 0.87 μB per formula unit, and the moments within atomic spheres, without their signs, to 0.10. The state that counts as parallel spins has a net moment of 0.98 μB per formula unit.", "In a separate calculation, with parallel spins, its atoms moved to a distorted structure that may lie as low as this state or lower, so the crystal may distort."]}, "run_times": {"relaxation_and_ground_state": ["Our DFT code, r²SCAN+rVV10 single point, 2 runs (16 atoms): 9 s (80 k-points, light settings) and 13 s (36 k-points, spin-polarised) on 4 vCPUs (AMD EPYC).", "Our DFT code, r²SCAN+rVV10 single point, 27 runs: from 6 s (16 atoms, 80 k-points, spin-polarised, light settings) to 7.5 min (32 atoms, 144 k-points, spin-polarised) on 16 vCPUs, summing to 28 min.", "Our DFT code, r²SCAN+rVV10 relaxation, 2 runs (16 atoms): 10 s (150 k-points, 4 steps) and 15 s (80 k-points, spin-polarised, 5 steps) on 16 vCPUs (AMD EPYC).", "Our DFT code, r²SCAN+rVV10 single point with band energies, 2 runs (32 atoms, 144 k-points, spin-polarised): 10 min (bands at 37 k-points) and 21 min (bands at 54 k-points) on 16 vCPUs (Intel Xeon).", "Together these used 16 vCPU-hours."]}}